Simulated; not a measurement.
{"formula": "CaCe2Se4", "space_group": "I-42d", "property": "magnetic ground state among collinear orders", "method": {"name": "r²SCAN+rVV10", "program": "dft", "known_error": "On compounds of Ce, Yb and the actinides in our tests, it told rightly whether a magnet has a net moment or is an antiferromagnet in 29 of 41, and gave moments to 30 of 43 that have no magnetic order. Its competing phases and elements may have used any of our builds. Put on one zero, their energies agreed within 0.13 meV per atom in nine of ten, but about one magnetic run in fifty ended in another state."}, "notes": ["The moments are spins alone, and a site's is that within a sphere whose radius is about 0.4 of its atom's shortest bond.", "r²SCAN leaves the 4f electron of trivalent Ce at the Fermi level, which can make an insulator a metal. A partly filled 4f shell has several states in r²SCAN, and a calculation can end in one that is up to 0.1 eV per atom above the lowest.", "The moment on Ce is the spin alone, without the orbital moment, which opposes the spin and is usually larger."], "caution": "Some of these results are doubtful; see the notes after them.", "structure": {"cell": {"a": 8.924, "c": 8.986}, "sites": [["Ca", "4a", 0, 0, 0], ["Ce", "8d", 0.3724, 0.25, 0.125], ["Se", "16e", 0.0726, 0.1796, 0.304]], "relaxed_in": "r²SCAN+rVV10", "starting_structure": "a calculated one, made by putting other elements into a structure from the Materials Project or the Crystallography Open Database and relaxing it with the learned potential PET-OMat"}, "values": {"magnetic_order": "antiferromagnetic", "kind_of_order_is_decided_in_this_method": false, "net_moment_μB_per_formula_unit": 0.0, "site_moments_μB": {"Ce": [1.01, -1.01]}, "list_of_orders": [{"order": "the ground state's order (spins opposed in 1/4 of the Ce–Ce pairs at 4.18 Å, half at 4.98 Å and 3/4 at 6.11 Å)", "energy_meV_per_magnetic_atom": -30}, {"order": "spins opposed in half of the Ce–Ce pairs at 4.18 Å, none at 4.98 Å and half at 6.11 Å", "energy_meV_per_magnetic_atom": -30}, {"order": "spins opposed in 3/4 of the Ce–Ce pairs at 4.18 Å, half at 4.98 Å and 1/4 at 6.11 Å", "energy_meV_per_magnetic_atom": -29}, {"order": "parallel spins", "energy_meV_per_magnetic_atom": 0}, {"order": "spins opposed in all of the Ce–Ce pairs at 4.18 Å, none at 4.98 Å and all at 6.11 Å", "energy_meV_per_magnetic_atom": 9.5}]}, "ground_state": {"method": "r²SCAN+rVV10", "program": "dft", "energy_above_hull_meV_per_atom": 0}, "notes_on_the_results": {"notes": ["By their coarse meshes of k-points, the list's energies can be several meV off.", "The magnetic order is undecided, since the states that were compared may fill their orbitals differently. The values are for the one that ends lowest. Spins are opposed in 1/4 of the Ce–Ce pairs at 4.19 Å and in half at 5.00 Å. The pairs that Se bridges at over 140° are Ce–Se–Ce at 6.09 Å (162°), 3/4 opposed.", "This is the lowest state found from nine collinear starts. The list's distances and energies, per Ce, are from rougher runs with fewer k-points, on the structure relaxed from parallel spins. With the two compared states relaxed and with the full k-points, this state lies 31 meV per Ce below parallel spins. The list leaves out further states, from +1.8 up.", "In our runs on such 4f spins, the parallel order and the best opposed one mostly lie within a few meV, so a difference this large probably comes from another filling of the 4f orbitals. So the order is in doubt.", "Beside the open 4f shell of trivalent Ce, the gap in r²SCAN+rVV10 usually opens at the 4f levels, and one of this size was typically a third of HSE06's in our tests."]}}